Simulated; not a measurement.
{"formula": "CaB2TeO6", "space_group": "R-3", "property": "band gap", "method": {"name": "HSE06, without phonons or spin–orbit coupling, but for the values that name the coupling", "program": "dft", "known_error": "In our tests on crystals other than halides to which it gave 4 to 6 eV, HSE06 missed 14 measured band gaps by 0.4 eV on average, nearly always too narrow, and 28 edges of absorption by as much, either way."}, "notes": ["The change that spin–orbit coupling makes to the gap is from HSE06 made self-consistent with it.", "Coordinates of k are in the reciprocal axes of the conventional cell."], "values": {"band_gap_eV": 4.16, "gap_type": "direct", "valence_top_at": "zone-boundary point k = (0.5, 0, 0.5)", "conduction_bottom_at": "zone-boundary point k = (0.5, 0, 0.5)", "least_direct_gap_eV": 4.16, "band_gap_with_spin_orbit_eV": 4.02, "least_direct_gap_with_spin_orbit_eV": 4.02}, "structure": {"cell": {"a": 4.964, "c": 16.584}, "sites": [["Ca", "3a", 0, 0, 0], ["B", "6c", 0, 0, 0.2437], ["Te", "3b", 0, 0, 0.5], ["O", "18f", 0.0145, 0.2846, 0.2452]], "relaxed_in": "r²SCAN", "starting_structure": "a calculated one from the Open Quantum Materials Database"}, "ground_state": {"method": "r²SCAN", "program": "dft", "energy_above_hull_meV_per_atom": 116, "band_gap_eV": 3.39, "band_gap_with_spin_orbit_eV": 3.26, "magnetic_order": "none"}, "notes_on_the_results": {"notes": ["The valence bands are as high at a point near k = (0.4, −0.11, 0.44), to within 0.01 eV."]}, "run_times": {"this_property": ["HSE06 single point with band energies, 2 runs (10 atoms): 8 s (50 k-points, bands at 3 k-points) and 9 s (36 k-points, bands at 2 k-points) on 16 vCPUs (AMD EPYC).", "HSE06+SOC single point with band energies (10 atoms, 36 k-points, bands at 2 k-points): 42 s on 16 vCPUs (AMD EPYC).", "Together these used 16 vCPU-minutes."]}}